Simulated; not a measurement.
{"formula": "CsLiSrI4", "space_group": "P2_1/m", "property": "electric field gradients and quadrupole couplings", "method": {"name": "r²SCAN+rVV10", "program": "dft", "known_error": "In our tests on 74 crystals, 83 quadrupole couplings of various elements lay typically 10% from the measured ones, and within 25% four times in five, though small ones can be far off."}, "notes": ["The gradients are for atoms at rest. Vzz is the tensor's principal value of largest size. A coupling is the size of eQVzz/h, for the isotope's tabulated quadrupole moment Q (Stone, IAEA, INDC(NDS)-0833, 2021). A site's number counts its element's sites in the structure's order.", "Spin–orbit coupling is left out, which can move the gradients at and beside I. In our tests it moved some heavy elements' by next to nothing, and Bi's in Bi₂Se₃ by over half.", "The remaining notes are on the crystal's structure and ground state.", "The gap of a halide in r²SCAN+rVV10 is typically 25 to 35% too narrow, by our tests.", "With spin–orbit coupling a gap in r²SCAN+rVV10 is usually too narrow, so it needn't be nearer the real one than the gap without."], "caution": "Some of these results are doubtful; see the notes after them.", "values": {"sites": {"Cs": {"Vzz_1e21_V_per_m2": -4.18, "asymmetry": 0.16, "isotope": "133Cs", "quadrupole_coupling_size_MHz": 0.347, "highest_NQR_line_MHz": 0.074}, "Li": {"Vzz_1e21_V_per_m2": -0.023, "asymmetry": 0.34, "isotope": "7Li", "quadrupole_coupling_size_MHz": 0.022, "highest_NQR_line_MHz": 0.011}, "Sr": {"Vzz_1e21_V_per_m2": -3.68, "asymmetry": 0.89, "isotope": "87Sr", "quadrupole_coupling_size_MHz": 27.2, "highest_NQR_line_MHz": 4.22}, "I1": {"Vzz_1e21_V_per_m2": -3.22, "asymmetry": 0.83, "Vzz_axis": "along b", "isotope": "127I", "quadrupole_coupling_size_MHz": 53.5, "highest_NQR_line_MHz": 14.5}, "I2": {"Vzz_1e21_V_per_m2": -7.05, "asymmetry": 0.32, "Vzz_axis": "along b", "isotope": "127I", "quadrupole_coupling_size_MHz": 117, "highest_NQR_line_MHz": 34.5}, "I3": {"Vzz_1e21_V_per_m2": -6.26, "asymmetry": 0.28, "Vzz_axis": "towards a neighbouring Li", "isotope": "127I", "quadrupole_coupling_size_MHz": 104, "highest_NQR_line_MHz": 30.8}}}, "structure": {"cell": {"a": 7.495, "b": 7.985, "c": 10.318, "beta": 110.52}, "sites": [["Cs", "2e", 0.2327, 0.25, 0.0553], ["Li", "2e", 0.7817, 0.25, 0.6821], ["Sr", "2e", 0.2278, 0.25, 0.5549], ["I", "2e", 0.5564, 0.25, 0.417], ["I", "2e", 0.593, 0.25, 0.8598], ["I", "4f", 0.0284, 0.5084, 0.7169]], "relaxed_in": "r²SCAN+rVV10", "starting_structure": "a calculated one from the Alexandria database"}, "ground_state": {"method": "r²SCAN+rVV10", "program": "dft", "energy_above_hull_meV_per_atom": 21, "magnetic_order": "none"}, "notes_on_the_results": {"notes": ["By Löwdin's projections, I1's p orbital along the axis of Vzz holds 1.85 electrons, and the two across it 1.81 each on average; I2's p orbital along the axis of Vzz holds 1.85 electrons, and the two across it 1.82 each on average; I3's p orbital along the axis of Vzz holds 1.86 electrons, and the two across it 1.79 each on average. These counts move charge from anions to cations, so they compare only between sites with like neighbours, and to about 0.03 electron. In our tests an imbalance of under 0.2 electron followed the gradient poorly.", "Where the asymmetry is near 1, Vzz's sign and axis say little."]}, "run_times": {"this_property": ["r²SCAN+rVV10 single point with electric field gradients (14 atoms, 72 k-points): 13 s on 16 vCPUs (Intel Xeon).", "r²SCAN+rVV10 single point (14 atoms, 72 k-points): 9 s on 16 vCPUs (AMD EPYC).", "Together these used 5.9 vCPU-minutes."]}}